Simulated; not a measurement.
{"formula": "YCu2InO4", "space_group": "P-3m1", "property": "elastic stiffness", "method": {"name": "r²SCAN, from the stresses under strains of about 1% with the atoms relaxed, at 0 K", "program": "dft", "known_error": "In our tests of r²SCAN on semiconductors and insulators without moments, the bulk modulus was typically 6% from the measured one (167 crystals), and the shear modulus 4%, mostly too high (57)."}, "notes": ["The constants are the independent ones, in Voigt's notation, with x along a and y in the plane of a and b.", "The first three moduli are a polycrystal's, as Hill's means of Reuss's and Voigt's bounds, and they give the sound speeds and the Debye temperature. The hydrostatic bulk modulus is a single crystal's, in the limit of zero pressure. The minimum conductivity is Cahill's estimate of what vibrations alone would carry in the same solid fully disordered, at high temperature, and isn't the crystal's.", "An elastically stable crystal can still have unstable vibrations.", "The remaining notes are on the crystal's structure and ground state.", "r²SCAN binds monovalent Cu in oxides too weakly against divalent Cu and the metal, by about 0.1 eV for each Cu atom in our test against measurement. So it makes Cu₂O unstable against CuO and Cu, though the real one is stable.", "r²SCAN puts Cu's and Ag's filled d levels too high, so such a compound's gap is typically 0.8 to 1.5 eV too narrow, and can close."], "caution": "Some of these results are doubtful; see the notes after them.", "values": {"bulk_modulus_GPa": 132, "shear_modulus_GPa": 36.0, "young_modulus_GPa": 99.0, "poisson_ratio": 0.37, "elastically_stable": true, "elastic_constants_GPa": {"C11": 185, "C12": 75.4, "C13": 100, "C33": 312, "C44": 15.5, "C14": -1.8}, "density_g_per_cm3": 5.64, "hydrostatic_bulk_modulus_GPa": 126, "bulk_modulus_bounds_GPa": [126, 137], "shear_modulus_bounds_GPa": [27.9, 44.2], "universal_anisotropy_index": 3.0, "bulk_over_shear_modulus": 3.66, "young_moduli_along_x_y_z_GPa": [140, 140, 234], "linear_compressibilities_along_x_y_z_per_TPa": [3.46, 3.46, 0.97], "longitudinal_sound_speed_km_per_s": 5.65, "transverse_sound_speed_km_per_s": 2.53, "mean_sound_speed_km_per_s": 2.85, "debye_temperature_K": 348, "minimum_lattice_thermal_conductivity_W_per_m_K": 1.0}, "structure": {"cell": {"a": 3.428, "c": 11.42}, "sites": [["Y", "1a", 0, 0, 0], ["Cu", "2d", "1/3", "2/3", 0.2528], ["In", "1b", 0, 0, 0.5], ["O", "2d", "1/3", "2/3", 0.0942], ["O", "2d", "1/3", "2/3", 0.4124]], "relaxed_in": "r²SCAN", "starting_structure": "a calculated one from the Open Quantum Materials Database"}, "ground_state": {"method": "r²SCAN", "program": "dft", "energy_above_hull_meV_per_atom": 40, "magnetic_order": "none"}, "notes_on_the_results": {"notes": ["The crystal is so anisotropic that its polycrystal's shear modulus, and what follows from that, is only a rough guide."]}, "run_times": {"this_property": ["r²SCAN relaxation in a fixed cell for the elastic constants, 5 runs (8 atoms, 576 k-points): from 9 s (2 steps) to 20 s (4 steps) on 16 vCPUs (AMD EPYC), summing to 80 s."]}}